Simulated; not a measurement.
{"formula": "RbTa3O6(TeO3)2", "space_group": "Pbcm", "property": "band gap", "method": {"name": "HSE06, without phonons or spin–orbit coupling, but for the values that name the coupling", "program": "dft"}, "notes": ["HSE06's band edges were sought on its k-mesh, at points where the ground state's bands lie at or near their edges, and where its own levels pointed to a narrower gap. So a place that symmetry doesn't fix is usually taken from those bands, and is only rough.", "The change that spin–orbit coupling makes to the gap is from HSE06 made self-consistent with it.", "Coordinates of k are in the reciprocal axes of the conventional cell."], "values": {"band_gap_eV": 4.36, "gap_type": "indirect", "valence_top_at": "zone-boundary point k = (0.5, 0, 0)", "conduction_bottom_at": "near k = (0.1, 0, 0)", "least_direct_gap_eV": 4.48, "least_direct_gap_at": "zone-boundary point k = (0.5, 0, 0)", "band_gap_with_spin_orbit_eV": 4.3, "least_direct_gap_with_spin_orbit_eV": 4.47}, "structure": {"cell": {"a": 3.949, "b": 15.041, "c": 17.612}, "sites": [["Rb", "4d", 0.2149, 0.0749, 0.25], ["Ta", "4d", 0.2607, 0.7939, 0.25], ["Ta", "8e", 0.2543, 0.6505, 0.0695], ["Te", "8e", 0.3754, 0.0869, 0.5971], ["O", "4c", 0.7054, 0.25, 0], ["O", "4d", 0.2105, 0.3007, 0.25], ["O", "8e", 0.2149, 0.1459, 0.0675], ["O", "8e", 0.2855, 0.5682, 0.5237], ["O", "8e", 0.293, 0.708, 0.1679], ["O", "8e", 0.2958, 0.6042, 0.6737], ["O", "8e", 0.2966, 0.5309, 0.127]], "relaxed_in": "r²SCAN", "starting_structure": "a calculated one from the Materials Project"}, "ground_state": {"method": "r²SCAN", "program": "dft", "energy_above_hull_meV_per_atom": 0, "band_gap_eV": 3.4, "band_gap_with_spin_orbit_eV": 3.33, "magnetic_order": "none"}, "notes_on_the_results": {"on_the_method": {"known_error": "In our tests on 35 oxides of early transition metals to which it gave over 4 eV, HSE06's gap was always wider than the measured one, mostly an edge of absorption, by 1.0 eV on average."}}, "run_times": {"this_property": ["HSE06 single point with band energies, 2 runs (72 atoms, 6 k-points): 46 s (bands at 7 k-points) and 3.1 min (bands at 3 k-points) on 32 vCPUs.", "HSE06+SOC single point with band energies (72 atoms, 6 k-points, bands at 3 k-points): 21 min on 32 vCPUs (Intel Xeon).", "Together these used 13 vCPU-hours."]}}